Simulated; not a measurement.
{"formula": "AgBiO(AsO4)", "space_group": "C2/c", "property": "optical response and colour of a metal", "method": {"name": "r²SCAN", "program": "dft", "known_error": "In our tests on 21 metals, its reflectance near 633 nm missed the measured one by 4 percentage points in the median, but by 19 to 28 in copper, TiN and AuAl₂, and in an earlier test by 38 in VN."}, "notes": ["The spectrum is that of independent particles, without local fields or spin–orbit coupling. The free electrons' damping isn't calculated, but taken as 0.1 eV. The transitions between bands are smeared by 0.1 eV, and their lifetimes, which would smooth peaks and dips, are left out.", "A reflectance is a flat surface's at normal incidence, and the colour is that of its mirror reflection in daylight. They and ε are means over polarisations. The film is free-standing and has that mean ε, and the sunlight is AM1.5G. The sphere is far smaller than the wavelength, and a value for a range is a mean over photon energy. The dip is the lowest clear local minimum from 390 to 750 nm, and its place is only rough.", "The remaining notes are on the crystal's structure and ground state.", "r²SCAN puts Cu's and Ag's filled d levels too high, so such a compound's gap is typically 0.8 to 1.5 eV too narrow, and can close."], "values": {"unscreened_plasma_energy_of_free_electrons_eV": null, "polarisation_of_plasmon_and_onset": "none, as they are those of the mean ε", "lowest_plasmon_eV": null, "interband_onset_eV": null, "reflectance_percent": {"450 nm": 12, "550 nm": 11, "633 nm": 14, "650 nm": 16}, "permittivity_at_633_nm": {"ε1": 2.7, "ε2": 1.2}, "dip_in_reflectance": {"wavelength_nm": 580, "reflectance_percent": 10}, "interband_ε2": {"0.5 eV": 1.8, "0.75 eV": 4.9, "1 eV": 5.0, "1.25 eV": 3.2, "1.5 eV": 2.4, "2 eV": 1.1, "3 eV": 1.1, "5 eV": 2.3}, "colour_CIELAB": {"L*": 40, "a*": 2, "b*": -4, "C*": 4}, "sunlight_absorbed_by_an_opaque_piece_percent": 80, "daylight_through_a_10_nm_film_percent": 87, "width_of_hyperbolic_range_eV": 0.29, "absorption_of_a_small_sphere_in_water_um2_per_um3": {"400 to 700 nm": 7.7, "700 to 1350 nm": 11}, "mean_interband_ε2_from_800_to_2500_nm": 3.7}, "structure": {"cell": {"a": 7.357, "b": 9.174, "c": 7.852, "beta": 115.47}, "sites": [["Ag", "4e", 0, 0.3295, 0.25], ["Bi", "4a", 0, 0, 0], ["As", "4e", 0, 0.6732, 0.25], ["O", "4e", 0, 0.0873, 0.25], ["O", "8f", 0.1078, 0.2223, 0.64], ["O", "8f", 0.1701, 0.4411, 0.9099]], "relaxed_in": "r²SCAN", "starting_structure": "a calculated one from the Alexandria database"}, "ground_state": {"method": "r²SCAN", "program": "dft", "energy_above_hull_meV_per_atom": 90, "magnetic_order": "none"}, "notes_on_the_results": {"notes": ["In this method it is a semimetal, whose few free carriers depend on how the Fermi level is smeared. Their plasma energy comes out about 1.3 eV (2.1 along c, 0.6 perpendicular to the bc plane and 0.4 along b), which is too rough to count as a value, and the plasmon gets none either.", "Up to 8 eV, the mean ε₂ of the transitions between bands has local peaks of 5.3 at 0.9 eV, 1.6 at 2.6 eV, 2.7 at 4.8 eV and 3.8 at 6.6 eV. It is already over 1 at 0.3 eV, the lowest energy that is looked at, so no onset is given.", "At 633 nm, depending on the polarisation, the reflectance runs from 12 to 16%, a contrast of 4 points.", "Between 0.5 and 5 eV, a small sphere of it in water absorbs with its most prominent peak at 1.67 eV, where its cross-section for each volume is 17 μm² per μm³ and ε is −1.5 + 3.0i for the polarisation that absorbs most. By 5 eV that cross-section has risen further, to 23. The sphere's plasmon needs ε₁ near −3.5 and a small ε₂.", "From 0.32 eV to 0.61 eV the crystal is hyperbolic: ε₁ is negative for one polarisation and positive for another, and in both larger in size than ε₂. The loss matters least at 0.50 eV, where ε is −22 + 6.1i along c and 3.1 + 0.90i perpendicular to the bc plane. Its lower end is set by the positive ε₁, and just beyond it ε is 4.2 + 4.4i along b. Its upper end is set by the negative ε₁, and just beyond it ε is −6.9 + 7.5i along c."]}, "run_times": {"this_property": ["r²SCAN single point with independent-particle optics (16 atoms, 288 k-points, 144-point k-mesh for the optics, 153 bands, k·p interpolation between the k-points): 53 s on 16 vCPUs (AMD EPYC)."]}}